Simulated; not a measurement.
{"formula": "Zr3Mo", "space_group": "Imm2", "property": "orbital make-up of the electronic states", "method": {"name": "r²SCAN, with Löwdin's projections of the states", "program": "our DFT code", "known_error": "In our tests on 61 crystals, our DFT code and VASP agreed within 0.05 eV on a centre and 1 point on a share nine times in ten, but another choice of orbitals often changes a share by 10 to 60% of itself, and typically moves a centre by 0.1 eV, or by 0.3 for an early metal's d and 0.7 for a metal's p."}, "notes": ["Our DFT code projects the states on free atoms' orbitals, made orthogonal by Löwdin's method, and our own script averages over energy, so counts and shares are approximate.", "A shell's centre is the mean energy of the middle 80% of its filled states, over all its element's atoms, and its marks are the means around their 10% and 90% points. Its count includes its share of the bonds, so a formally empty shell has one too.", "Energies are from the Fermi level, and states are counted down to −17 eV. A shell may have gaps between its marks, so its centre is a mean and needn't be a level. Weight in a distant band can pull a mark far out, and the centre too.", "Densities of states are of both spins, and are converged to about 5%, except beside narrow peaks and in dips. Those at the Fermi level are averaged over about 0.1 eV, so beside a steep edge they take in its tail.", "The rest of the states lies in shells that aren't named, such as most elements' outer s, or in no orbital, as between the atoms. Most metals' empty p shells aren't projected on, so their neighbours' counts and shares take in part of that weight."], "values": {"filled_shells": {"Zr 4d": {"electrons_per_atom": 3.0, "centre_eV": -1.53, "lower_mark_eV": -2.9, "upper_mark_eV": -0.4}, "Mo 4d": {"electrons_per_atom": 5.5, "centre_eV": -1.46, "lower_mark_eV": -2.8, "upper_mark_eV": -0.5}}, "states_at_the_fermi_level_per_eV_per_atom": 0.83, "mean_states_per_eV_per_atom_in_ranges_from_the_fermi_level": {"−1.5 to 0 eV": 1.46, "−0.3 to 0 eV": 0.9, "0 to 0.3 eV": 0.98, "0 to 1.5 eV": 0.85}, "shares_at_the_fermi_level_percent": {"Zr 4d": 64, "Mo 4d": 21, "the rest": 15}, "states_at_the_fermi_level_per_eV_per_atom_of_its_element": {"Zr 4d": 0.7, "Mo 4d": 0.7}}, "structure": {"cell": {"a": 3.429, "b": 9.891, "c": 4.973}, "sites": [["Zr", "2a", 0, 0, 0], ["Zr", "4d", 0, 0.2172, 0.4912], ["Mo", "2b", 0, 0.5, 0.0235]], "relaxed_in": "r²SCAN", "starting_structure": "a calculated one from the Alexandria database"}, "ground_state": {"method": "r²SCAN", "program": "our DFT code", "energy_above_hull_meV_per_atom": 59, "magnetic_order": "none"}, "notes_on_the_results": {"notes": ["Within 1.5 eV of the Fermi level the density of states, per eV and atom and averaged over about 0.1 eV, is highest (2.13) at −1.05 eV. It stays above half of that from −1.43 to −0.28 eV. Within 1.5 eV of the Fermi level it is lowest (0.63) at +1.45 eV."]}, "run_times": {"this_property": ["Our DFT code, r²SCAN single point with density of states (4 atoms, 11×11×11 k-mesh, 20×20×20 k-mesh for the density of states): 33 s on 16 vCPUs (AMD EPYC)."]}}